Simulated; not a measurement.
{"material": "amorphous Ho₀.₉Ca₀.₁O₁.₄₅ on GaN", "family": "amorphous insulators on GaN and silicon carbide", "design": {"channel": "GaN", "host": "Ho", "guest": "Ca", "share": 0.1, "nitrogen": 0}, "what": "one periodic stack of amorphous Ho₀.₉Ca₀.₁O₁.₄₅ and GaN(0001), with two interfaces", "formula": "Ca4Ga120Ho38H18N120O70", "method": "Quenched from the melt with the learned potential PET-MAD, and partly relaxed in r²SCAN (our DFT code) with the channel's inner planes held. The barriers use this stack's line-up, HSE06 edges for the channel, and dielectric-dependent PBE0 edges for the vibrating glass. The channel is two mirrored halves, whose backs are capped with hydrogen and face each other across a gap.", "check_against_measurements": {"summary": "Barriers for holes were compared with 18 photoemission values from three groups, mostly of simple oxides on GaN. A change of insulator within one group's values was 0.63 eV off, against 1.03 eV for predicting no change, but among the metal oxides alone it was hardly better than predicting no change. Barriers for electrons failed the same check (1.6 eV off, no better than no change), and oxynitrides, the interface's own dipole and the other properties are unchecked.", "properties": {"barrier for holes": {"bar": "missed, with an error in a change of 0.63 eV, where 0.5 was allowed and predicting no change gives 1.03", "least_change_taken_as_resolved": "0.65 eV"}}, "failed": {"barrier for electrons": "an error in a change of 1.63 eV, against a bar of 0.50 and 1.60 for predicting no change"}}, "known_limit": "Against 12 measured cases on GaN and SiC, ten of this method's conduction edges were within about 0.8 eV, as often high as low. MgO's was about 3 eV too low, and that of an oxide of Al and Ti 1.5 eV too high. So a change in the barrier for electrons between insulators was no better than predicting none. Where our DFT code holds a lanthanide's 4f shell in the core, it uses pslibrary's PAW files with an added f projector. That projector was set by agreement with VASP, so a repeat in VASP isn't wholly independent.", "caveats": ["The learned potential treated Ho as Y. DFT has Ho with its 4f shell in the core, so the edges leave out any 4f levels.", "By our own rule, a cell is partly crystallised if its cations' strongest Bragg peak is over half a perfect crystal's. Glassy ones have 0.15 to 0.4 of it, and some lie between.", "The hybrid's gaps of these glasses can miss those of real films by about 2 eV either way. Silica's is 9.9 eV against a measured 8.9 (Afanas'ev and Stesmans, 2000), and MgO's barriers on GaN are 2.3 eV for holes and 0.1 for electrons, against a measured 1.2 and 2.8 (Supardan and colleagues, 2019)."], "quench_ps": 13.8, "partly_crystallised": false, "strongest_bragg_peak_of_the_cations": 0.412, "barriers_ev": {"electrons": 1.274, "holes": 1.028}, "r2scan_gap_at_one_k_point_ev": 2.216, "largest_force_left_ev_angstrom": 0.109, "structure_from_learned_potential": {"lattice_angstrom": [[9.567, 5.524, 0.0], [-9.567, 5.524, 0.0], [0.0, 0.0, 47.635]], "sites_fractional": [["Ga", 0.0066, 0.5086, 0.59], ["Ga", 0.1625, 0.8337, 0.5892], ["Ga", 0.002, 0.0046, 0.5873], ["Ga", 0.1731, 0.3451, 0.5884], ["Ga", 0.347, 0.6732, 0.5899], ["Ga", 0.3298, 0.164, 0.5909], ["Ga", 0.4951, 0.494, 0.5886], ["Ga", 0.6676, 0.8362, 0.5799], ["Ga", 0.4991, 0.0041, 0.592], ["Ga", 0.6663, 0.3347, 0.589], ["Ga", 0.8244, 0.6642, 0.59], ["Ga", 0.8356, 0.1743, 0.5897], ["N", 0.1762, 0.6723, 0.5765], ["N", 0.3324, 0.9997, 0.5762], ["N", 0.1689, 0.1728, 0.5757], ["N", 0.3383, 0.5063, 0.5743], ["N", 0.5035, 0.8427, 0.5749], ["N", 0.4978, 0.3297, 0.5754], ["N", 0.6607, 0.6649, 0.5745], ["N", 0.8342, 0.0063, 0.575], ["N", 0.6661, 0.1669, 0.5764], ["N", 0.8349, 0.5035, 0.5763], ["N", 0.9935, 0.8319, 0.5754], ["N", 0.0012, 0.3383, 0.5756], ["Ga", 0.1679, 0.6673, 0.5352], ["Ga", 0.3335, 0.0003, 0.5353], ["Ga", 0.1685, 0.1684, 0.5347], ["Ga", 0.3341, 0.501, 0.5341], ["Ga", 0.4975, 0.8345, 0.5337], ["Ga", 0.4993, 0.3319, 0.5347], ["Ga", 0.666, 0.664, 0.5333], ["Ga", 0.8357, 0.0033, 0.5333], ["Ga", 0.666, 0.1661, 0.5352], ["Ga", 0.8338, 0.5002, 0.5351], ["Ga", 0.9992, 0.8325, 0.5346], ["Ga", 0.0004, 0.3344, 0.5348], ["N", 0.0, 0.5, 0.521], ["N", 0.1667, 0.8333, 0.521], ["N", 0.0, 0.0, 0.521], ["N", 0.1667, 0.3333, 0.521], ["N", 0.3333, 0.6667, 0.521], ["N", 0.3333, 0.1667, 0.521], ["N", 0.5, 0.5, 0.521], ["N", 0.6667, 0.8333, 0.521], ["N", 0.5, 0.0, 0.521], ["N", 0.6667, 0.3333, 0.521], ["N", 0.8333, 0.6667, 0.521], ["N", 0.8333, 0.1667, 0.521], ["Ga", 0.0, 0.5, 0.48], ["Ga", 0.1667, 0.8333, 0.48], ["Ga", 0.0, 0.0, 0.48], ["Ga", 0.1667, 0.3333, 0.48], ["Ga", 0.3333, 0.6667, 0.48], ["Ga", 0.3333, 0.1667, 0.48], ["Ga", 0.5, 0.5, 0.48], ["Ga", 0.6667, 0.8333, 0.48], ["Ga", 0.5, 0.0, 0.48], ["Ga", 0.6667, 0.3333, 0.48], ["Ga", 0.8333, 0.6667, 0.48], ["Ga", 0.8333, 0.1667, 0.48], ["N", 0.1667, 0.6667, 0.4665], ["N", 0.3333, 1.0, 0.4665], ["N", 0.1667, 0.1667, 0.4665], ["N", 0.3333, 0.5, 0.4665], ["N", 0.5, 0.8333, 0.4665], ["N", 0.5, 0.3333, 0.4665], ["N", 0.6667, 0.6667, 0.4665], ["N", 0.8333, 1.0, 0.4665], ["N", 0.6667, 0.1667, 0.4665], ["N", 0.8333, 0.5, 0.4665], ["N", 0.0, 0.8333, 0.4665], ["N", 1.0, 0.3333, 0.4665], ["Ga", 0.1667, 0.6667, 0.4254], ["Ga", 0.3333, 1.0, 0.4254], ["Ga", 0.1667, 0.1667, 0.4254], ["Ga", 0.3333, 0.5, 0.4254], ["Ga", 0.5, 0.8333, 0.4254], ["Ga", 0.5, 0.3333, 0.4254], ["Ga", 0.6667, 0.6667, 0.4254], ["Ga", 0.8333, 1.0, 0.4254], ["Ga", 0.6667, 0.1667, 0.4254], ["Ga", 0.8333, 0.5, 0.4254], ["Ga", 0.0, 0.8333, 0.4254], ["Ga", 1.0, 0.3333, 0.4254], ["N", 0.0, 0.5, 0.412], ["N", 0.1667, 0.8333, 0.412], ["N", 0.0, 0.0, 0.412], ["N", 0.1667, 0.3333, 0.412], ["N", 0.3333, 0.6667, 0.412], ["N", 0.3333, 0.1667, 0.412], ["N", 0.5, 0.5, 0.412], ["N", 0.6667, 0.8333, 0.412], ["N", 0.5, 0.0, 0.412], ["N", 0.6667, 0.3333, 0.412], ["N", 0.8333, 0.6667, 0.412], ["N", 0.8333, 0.1667, 0.412], ["Ga", 0.0, 0.5, 0.3709], ["Ga", 0.1667, 0.8333, 0.3709], ["Ga", 0.0, 0.0, 0.3709], ["Ga", 0.1667, 0.3333, 0.3709], ["Ga", 0.3333, 0.6667, 0.3709], ["Ga", 0.3333, 0.1667, 0.3709], ["Ga", 0.5, 0.5, 0.3709], ["Ga", 0.6667, 0.8333, 0.3709], ["Ga", 0.5, 0.0, 0.3709], ["Ga", 0.6667, 0.3333, 0.3709], ["Ga", 0.8333, 0.6667, 0.3709], ["Ga", 0.8333, 0.1667, 0.3709], ["N", 0.1667, 0.6667, 0.3575], ["N", 0.3333, 1.0, 0.3575], ["N", 0.1667, 0.1667, 0.3575], ["N", 0.3333, 0.5, 0.3575], ["N", 0.5, 0.8333, 0.3575], ["N", 0.5, 0.3333, 0.3575], ["N", 0.6667, 0.6667, 0.3575], ["N", 0.8333, 1.0, 0.3575], ["N", 0.6667, 0.1667, 0.3575], ["N", 0.8333, 0.5, 0.3575], ["N", 0.0, 0.8333, 0.3575], ["N", 1.0, 0.3333, 0.3575], ["H", 0.3333, 1.0, 0.3361], ["H", 0.1667, 0.1667, 0.3361], ["H", 0.3333, 0.5, 0.3361], ["H", 0.5, 0.8333, 0.3361], ["H", 0.6667, 0.6667, 0.3361], ["H", 0.6667, 0.1667, 0.3361], ["H", 0.8333, 0.5, 0.3361], ["H", 0.0, 0.8333, 0.3361], ["H", 1.0, 0.3333, 0.3361], ["Ga", 0.9971, 0.4998, 0.0102], ["Ga", 0.1655, 0.8247, 0.9997], ["Ga", 0.998, 0.9967, 0.9981], ["Ga", 0.1732, 0.3491, 0.0004], ["Ga", 0.3469, 0.6706, 0.0006], ["Ga", 0.3223, 0.1595, 0.9996], ["Ga", 0.5055, 0.4942, 0.9967], ["Ga", 0.6665, 0.8396, 0.0001], ["Ga", 0.5009, 0.0063, 0.0006], ["Ga", 0.6697, 0.3298, 0.997], ["Ga", 0.8298, 0.67, 0.9983], ["Ga", 0.8396, 0.165, 0.9981], ["N", 0.1718, 0.6619, 0.0146], ["N", 0.3269, 0.9956, 0.0137], ["N", 0.1609, 0.1715, 0.0123], ["N", 0.3445, 0.5032, 0.0137], ["N", 0.5018, 0.8404, 0.0146], ["N", 0.4996, 0.3249, 0.012], ["N", 0.6631, 0.6672, 0.0127], ["N", 0.8374, 0.0011, 0.0137], ["N", 0.6754, 0.1698, 0.0128], ["N", 0.8297, 0.502, 0.0129], ["N", 0.0003, 0.8317, 0.0126], ["N", 0.0011, 0.3344, 0.0147], ["Ga", 0.1703, 0.6689, 0.0557], ["Ga", 0.3328, 0.9998, 0.0544], ["Ga", 0.1655, 0.1667, 0.0538], ["Ga", 0.3358, 0.5005, 0.0543], ["Ga", 0.501, 0.8348, 0.0548], ["Ga", 0.4997, 0.3323, 0.0533], ["Ga", 0.6651, 0.6664, 0.0536], ["Ga", 0.8341, 0.0001, 0.0542], ["Ga", 0.6684, 0.1675, 0.0537], ["Ga", 0.8291, 0.5001, 0.0551], ["Ga", 0.9998, 0.8335, 0.0537], ["Ga", 1.0, 0.3303, 0.0557], ["N", 0.0, 0.5, 0.068], ["N", 0.1667, 0.8333, 0.068], ["N", 0.0, 0.0, 0.068], ["N", 0.1667, 0.3333, 0.068], ["N", 0.3333, 0.6667, 0.068], ["N", 0.3333, 0.1667, 0.068], ["N", 0.5, 0.5, 0.068], ["N", 0.6667, 0.8333, 0.068], ["N", 0.5, 0.0, 0.068], ["N", 0.6667, 0.3333, 0.068], ["N", 0.8333, 0.6667, 0.068], ["N", 0.8333, 0.1667, 0.068], ["Ga", 0.0, 0.5, 0.109], ["Ga", 0.1667, 0.8333, 0.109], ["Ga", 0.0, 0.0, 0.109], ["Ga", 0.1667, 0.3333, 0.109], ["Ga", 0.3333, 0.6667, 0.109], ["Ga", 0.3333, 0.1667, 0.109], ["Ga", 0.5, 0.5, 0.109], ["Ga", 0.6667, 0.8333, 0.109], ["Ga", 0.5, 0.0, 0.109], ["Ga", 0.6667, 0.3333, 0.109], ["Ga", 0.8333, 0.6667, 0.109], ["Ga", 0.8333, 0.1667, 0.109], ["N", 0.1667, 0.6667, 0.1225], ["N", 0.3333, 1.0, 0.1225], ["N", 0.1667, 0.1667, 0.1225], ["N", 0.3333, 0.5, 0.1225], ["N", 0.5, 0.8333, 0.1225], ["N", 0.5, 0.3333, 0.1225], ["N", 0.6667, 0.6667, 0.1225], ["N", 0.8333, 1.0, 0.1225], ["N", 0.6667, 0.1667, 0.1225], ["N", 0.8333, 0.5, 0.1225], ["N", 0.0, 0.8333, 0.1225], ["N", 1.0, 0.3333, 0.1225], ["Ga", 0.1667, 0.6667, 0.1636], ["Ga", 0.3333, 1.0, 0.1636], ["Ga", 0.1667, 0.1667, 0.1636], ["Ga", 0.3333, 0.5, 0.1636], ["Ga", 0.5, 0.8333, 0.1636], ["Ga", 0.5, 0.3333, 0.1636], ["Ga", 0.6667, 0.6667, 0.1636], ["Ga", 0.8333, 1.0, 0.1636], ["Ga", 0.6667, 0.1667, 0.1636], ["Ga", 0.8333, 0.5, 0.1636], ["Ga", 0.0, 0.8333, 0.1636], ["Ga", 1.0, 0.3333, 0.1636], ["N", 0.0, 0.5, 0.177], ["N", 0.1667, 0.8333, 0.177], ["N", 0.0, 0.0, 0.177], ["N", 0.1667, 0.3333, 0.177], ["N", 0.3333, 0.6667, 0.177], ["N", 0.3333, 0.1667, 0.177], ["N", 0.5, 0.5, 0.177], ["N", 0.6667, 0.8333, 0.177], ["N", 0.5, 0.0, 0.177], ["N", 0.6667, 0.3333, 0.177], ["N", 0.8333, 0.6667, 0.177], ["N", 0.8333, 0.1667, 0.177], ["Ga", 0.0, 0.5, 0.2181], ["Ga", 0.1667, 0.8333, 0.2181], ["Ga", 0.0, 0.0, 0.2181], ["Ga", 0.1667, 0.3333, 0.2181], ["Ga", 0.3333, 0.6667, 0.2181], ["Ga", 0.3333, 0.1667, 0.2181], ["Ga", 0.5, 0.5, 0.2181], ["Ga", 0.6667, 0.8333, 0.2181], ["Ga", 0.5, 0.0, 0.2181], ["Ga", 0.6667, 0.3333, 0.2181], ["Ga", 0.8333, 0.6667, 0.2181], ["Ga", 0.8333, 0.1667, 0.2181], ["N", 0.1667, 0.6667, 0.2315], ["N", 0.3333, 1.0, 0.2315], ["N", 0.1667, 0.1667, 0.2315], ["N", 0.3333, 0.5, 0.2315], ["N", 0.5, 0.8333, 0.2315], ["N", 0.5, 0.3333, 0.2315], ["N", 0.6667, 0.6667, 0.2315], ["N", 0.8333, 1.0, 0.2315], ["N", 0.6667, 0.1667, 0.2315], ["N", 0.8333, 0.5, 0.2315], ["N", 0.0, 0.8333, 0.2315], ["N", 1.0, 0.3333, 0.2315], ["H", 0.3333, 1.0, 0.2529], ["H", 0.1667, 0.1667, 0.2529], ["H", 0.3333, 0.5, 0.2529], ["H", 0.5, 0.8333, 0.2529], ["H", 0.6667, 0.6667, 0.2529], ["H", 0.6667, 0.1667, 0.2529], ["H", 0.8333, 0.5, 0.2529], ["H", 0.0, 0.8333, 0.2529], ["H", 1.0, 0.3333, 0.2529], ["O", 0.3062, 0.1846, 0.8599], ["O", 0.2215, 0.0502, 0.7902], ["O", 0.8477, 0.1861, 0.6291], ["Ho", 0.5033, 0.8778, 0.9363], ["Ho", 0.2219, 0.1167, 0.7133], ["O", 0.0342, 0.3801, 0.6739], ["O", 0.5036, 0.459, 0.9587], ["Ho", 0.2182, 0.5712, 0.6549], ["O", 0.2387, 0.7532, 0.6794], ["O", 0.9327, 0.4707, 0.923], ["O", 0.3113, 0.8665, 0.812], ["O", 0.7803, 0.6686, 0.6272], ["Ho", 0.011, 0.8627, 0.7722], ["O", 0.8748, 0.4294, 0.8065], ["O", 0.1404, 0.7609, 0.9634], ["O", 0.4083, 0.1424, 0.6866], ["O", 0.6657, 0.3279, 0.6276], ["O", 0.1326, 0.8363, 0.6269], ["O", 0.3248, 0.147, 0.6295], ["Ho", 0.8696, 0.9539, 0.8296], ["O", 0.9909, 0.9817, 0.9586], ["Ho", 0.7715, 0.0375, 0.7695], ["Ho", 0.1894, 0.2917, 0.8723], ["O", 0.401, 0.5024, 0.8721], ["O", 0.8271, 0.3979, 0.7274], ["Ho", 0.9618, 0.4787, 0.7625], ["Ho", 0.887, 0.9361, 0.7097], ["O", 0.293, 0.3005, 0.9139], ["O", 0.6341, 0.42, 0.6911], ["Ca", 0.1518, 0.9155, 0.9344], ["Ho", 0.5637, 0.6576, 0.651], ["O", 0.8252, 0.8689, 0.8712], ["Ho", 0.9172, 0.7344, 0.8705], ["O", 0.5953, 0.2909, 0.8994], ["Ho", 0.2526, 0.6671, 0.8693], ["O", 0.7551, 0.8508, 0.6698], ["Ho", 0.959, 0.297, 0.8206], ["O", 0.4691, 0.844, 0.8653], ["Ho", 0.3949, 0.5222, 0.9301], ["O", 0.046, 0.1439, 0.6919], ["O", 0.3636, 0.6819, 0.9622], ["Ho", 0.8353, 0.2387, 0.9236], ["Ho", 0.3774, 0.9957, 0.7712], ["O", 0.7977, 0.6649, 0.9606], ["Ho", 0.515, 0.3804, 0.8649], ["O", 0.5524, 0.6081, 0.7478], ["Ho", 0.5927, 0.719, 0.8711], ["O", 0.8163, 0.8697, 0.7826], ["O", 0.2541, 0.9498, 0.7339], ["Ho", 0.116, 0.7571, 0.715], ["O", 0.6851, 0.3332, 0.9581], ["O", 0.659, 0.051, 0.9077], ["O", 0.1326, 0.5003, 0.7322], ["Ca", 0.6762, 0.0144, 0.6562], ["O", 0.1923, 0.3821, 0.6262], ["O", 0.2827, 0.3135, 0.7357], ["O", 0.0905, 0.9116, 0.6853], ["Ho", 0.1105, 0.201, 0.942], ["Ho", 0.765, 0.5148, 0.9269], ["Ho", 0.0467, 0.2077, 0.6486], ["O", 0.3952, 0.5626, 0.6816], ["O", 0.7712, 0.0828, 0.8174], ["Ho", 0.4681, 0.1997, 0.9394], ["O", 0.5463, 0.2121, 0.7595], ["O", 0.7972, 0.0582, 0.7251], ["O", 0.1858, 0.4026, 0.9621], ["O", 0.945, 0.7671, 0.9135], ["Ho", 0.635, 0.6418, 0.7915], ["O", 0.0604, 0.1719, 0.831], ["Ho", 0.7995, 0.8315, 0.9352], ["O", 0.0219, 0.5257, 0.6283], ["Ho", 0.3455, 0.5229, 0.7258], ["O", 0.2736, 0.13, 0.9618], ["O", 0.0434, 0.0367, 0.7452], ["O", 0.7019, 0.5729, 0.8818], ["Ho", 0.5353, 0.9278, 0.8212], ["Ca", 0.0892, 0.6683, 0.8161], ["Ho", 0.9602, 0.2795, 0.7139], ["O", 0.9022, 0.1949, 0.9616], ["O", 0.9888, 0.016, 0.6254], ["Ho", 0.5195, 0.075, 0.8804], ["O", 0.2605, 0.6149, 0.9113], ["Ho", 0.2313, 0.9961, 0.8338], ["O", 0.079, 0.7041, 0.7669], ["Ho", 0.3047, 0.9558, 0.6555], ["O", 0.5789, 0.7275, 0.9165], ["O", 0.1295, 0.4935, 0.8402], ["Ho", 0.9534, 0.8358, 0.6477], ["Ho", 0.498, 0.3153, 0.6526], ["O", 0.9005, 0.7464, 0.7258], ["O", 0.4102, 0.6897, 0.627], ["O", 0.6732, 0.8845, 0.9631], ["Ho", 0.6444, 0.3327, 0.7994], ["O", 0.4936, 0.4733, 0.6269], ["O", 0.5314, 0.1394, 0.8328], ["Ho", 0.1327, 0.5746, 0.9465], ["O", 0.7382, 0.197, 0.6835], ["O", 0.5495, 0.9466, 0.7749], ["Ca", 0.1627, 0.2148, 0.7764], ["O", 0.4959, 0.0342, 0.9631], ["Ho", 0.7095, 0.5531, 0.73], ["Ho", 0.8462, 0.3695, 0.6527], ["O", 0.4919, 0.9896, 0.6308], ["O", 0.1341, 0.7724, 0.8607], ["O", 0.9943, 0.8404, 0.8228], ["O", 0.9702, 0.269, 0.7736], ["O", 0.0114, 0.2248, 0.9034], ["O", 0.5689, 0.4541, 0.8205], ["Ho", 0.6105, 0.2302, 0.7134], ["O", 0.7484, 0.5394, 0.7735], ["O", 0.622, 0.777, 0.8251], ["O", 0.3683, 0.9976, 0.9128]]}, "structure_after_r2scan": {"lattice_angstrom": [[9.567, 5.524, 0.0], [-9.567, 5.524, 0.0], [0.0, 0.0, 47.635]], "sites_fractional": [["Ga", 0.0065, 0.5064, 0.5904], ["Ga", 0.1621, 0.8322, 0.5895], ["Ga", 0.0023, 0.003, 0.5874], ["Ga", 0.1731, 0.3424, 0.5889], ["Ga", 0.3463, 0.6707, 0.5904], ["Ga", 0.3304, 0.1621, 0.5914], ["Ga", 0.4957, 0.4922, 0.5893], ["Ga", 0.6676, 0.8341, 0.5804], ["Ga", 0.4987, 0.0014, 0.5922], ["Ga", 0.6662, 0.3328, 0.5894], ["Ga", 0.8252, 0.663, 0.5902], ["Ga", 0.8352, 0.1718, 0.5898], ["N", 0.1757, 0.6706, 0.5769], ["N", 0.3324, 0.9979, 0.5764], ["N", 0.1697, 0.1712, 0.5759], ["N", 0.3384, 0.5041, 0.5748], ["N", 0.5029, 0.8398, 0.5752], ["N", 0.4982, 0.3283, 0.5758], ["N", 0.6608, 0.6628, 0.5747], ["N", 0.8342, 0.0044, 0.5752], ["N", 0.666, 0.1652, 0.5766], ["N", 0.835, 0.5016, 0.5766], ["N", 0.9939, 0.8308, 0.5754], ["N", 0.0014, 0.3363, 0.5759], ["Ga", 0.1679, 0.6672, 0.5354], ["Ga", 0.3334, 0.0001, 0.5355], ["Ga", 0.1687, 0.1684, 0.5349], ["Ga", 0.3341, 0.5007, 0.5344], ["Ga", 0.4975, 0.8344, 0.5339], ["Ga", 0.4993, 0.3318, 0.535], ["Ga", 0.6659, 0.6637, 0.5336], ["Ga", 0.8355, 0.0031, 0.5336], ["Ga", 0.6659, 0.166, 0.5353], ["Ga", 0.8338, 0.5, 0.5353], ["Ga", 0.9992, 0.8324, 0.5347], ["Ga", 0.0005, 0.3343, 0.535], ["N", 0.0, 0.5, 0.521], ["N", 0.1667, 0.8333, 0.521], ["N", 0.0, 0.0, 0.521], ["N", 0.1667, 0.3333, 0.521], ["N", 0.3333, 0.6667, 0.521], ["N", 0.3333, 0.1667, 0.521], ["N", 0.5, 0.5, 0.521], ["N", 0.6667, 0.8333, 0.521], ["N", 0.5, 0.0, 0.521], ["N", 0.6667, 0.3333, 0.521], ["N", 0.8333, 0.6667, 0.521], ["N", 0.8333, 0.1667, 0.521], ["Ga", 0.0, 0.5, 0.48], ["Ga", 0.1667, 0.8333, 0.48], ["Ga", 0.0, 0.0, 0.48], ["Ga", 0.1667, 0.3333, 0.48], ["Ga", 0.3333, 0.6667, 0.48], ["Ga", 0.3333, 0.1667, 0.48], ["Ga", 0.5, 0.5, 0.48], ["Ga", 0.6667, 0.8333, 0.48], ["Ga", 0.5, 0.0, 0.48], ["Ga", 0.6667, 0.3333, 0.48], ["Ga", 0.8333, 0.6667, 0.48], ["Ga", 0.8333, 0.1667, 0.48], ["N", 0.1667, 0.6667, 0.4665], ["N", 0.3333, 1.0, 0.4665], ["N", 0.1667, 0.1667, 0.4665], ["N", 0.3333, 0.5, 0.4665], ["N", 0.5, 0.8333, 0.4665], ["N", 0.5, 0.3333, 0.4665], ["N", 0.6667, 0.6667, 0.4665], ["N", 0.8333, 1.0, 0.4665], ["N", 0.6667, 0.1667, 0.4665], ["N", 0.8333, 0.5, 0.4665], ["N", 0.0, 0.8333, 0.4665], ["N", 1.0, 0.3333, 0.4665], ["Ga", 0.1667, 0.6667, 0.4254], ["Ga", 0.3333, 1.0, 0.4254], ["Ga", 0.1667, 0.1667, 0.4254], ["Ga", 0.3333, 0.5, 0.4254], ["Ga", 0.5, 0.8333, 0.4254], ["Ga", 0.5, 0.3333, 0.4254], ["Ga", 0.6667, 0.6667, 0.4254], ["Ga", 0.8333, 1.0, 0.4254], ["Ga", 0.6667, 0.1667, 0.4254], ["Ga", 0.8333, 0.5, 0.4254], ["Ga", 0.0, 0.8333, 0.4254], ["Ga", 1.0, 0.3333, 0.4254], ["N", 0.0, 0.5, 0.412], ["N", 0.1667, 0.8333, 0.412], ["N", 0.0, 0.0, 0.412], ["N", 0.1667, 0.3333, 0.412], ["N", 0.3333, 0.6667, 0.412], ["N", 0.3333, 0.1667, 0.412], ["N", 0.5, 0.5, 0.412], ["N", 0.6667, 0.8333, 0.412], ["N", 0.5, 0.0, 0.412], ["N", 0.6667, 0.3333, 0.412], ["N", 0.8333, 0.6667, 0.412], ["N", 0.8333, 0.1667, 0.412], ["Ga", 0.0, 0.5, 0.3709], ["Ga", 0.1667, 0.8333, 0.3709], ["Ga", 0.0, 0.0, 0.3709], ["Ga", 0.1667, 0.3333, 0.3709], ["Ga", 0.3333, 0.6667, 0.3709], ["Ga", 0.3333, 0.1667, 0.3709], ["Ga", 0.5, 0.5, 0.3709], ["Ga", 0.6667, 0.8333, 0.3709], ["Ga", 0.5, 0.0, 0.3709], ["Ga", 0.6667, 0.3333, 0.3709], ["Ga", 0.8333, 0.6667, 0.3709], ["Ga", 0.8333, 0.1667, 0.3709], ["N", 0.1667, 0.6667, 0.3575], ["N", 0.3333, 1.0, 0.3575], ["N", 0.1667, 0.1667, 0.3575], ["N", 0.3333, 0.5, 0.3575], ["N", 0.5, 0.8333, 0.3575], ["N", 0.5, 0.3333, 0.3575], ["N", 0.6667, 0.6667, 0.3575], ["N", 0.8333, 1.0, 0.3575], ["N", 0.6667, 0.1667, 0.3575], ["N", 0.8333, 0.5, 0.3575], ["N", 0.0, 0.8333, 0.3575], ["N", 1.0, 0.3333, 0.3575], ["H", 0.3333, 1.0, 0.3361], ["H", 0.1667, 0.1667, 0.3361], ["H", 0.3333, 0.5, 0.3361], ["H", 0.5, 0.8333, 0.3361], ["H", 0.6667, 0.6667, 0.3361], ["H", 0.6667, 0.1667, 0.3361], ["H", 0.8333, 0.5, 0.3361], ["H", 0.0, 0.8333, 0.3361], ["H", 1.0, 0.3333, 0.3361], ["Ga", 0.9964, 0.4992, 0.0098], ["Ga", 0.164, 0.8223, 0.9993], ["Ga", 0.9952, 0.9933, 0.9979], ["Ga", 0.1716, 0.3478, 0.0002], ["Ga", 0.3447, 0.6688, 0.9999], ["Ga", 0.3209, 0.1579, 0.9993], ["Ga", 0.5032, 0.4938, 0.997], ["Ga", 0.665, 0.8373, 1.0], ["Ga", 0.4997, 0.0035, 0.0006], ["Ga", 0.6662, 0.3279, 0.9972], ["Ga", 0.8278, 0.667, 0.9982], ["Ga", 0.838, 0.1638, 0.9982], ["N", 0.1713, 0.6612, 0.0146], ["N", 0.326, 0.9939, 0.0134], ["N", 0.159, 0.1694, 0.0118], ["N", 0.3421, 0.5022, 0.0137], ["N", 0.5004, 0.8377, 0.0143], ["N", 0.4972, 0.3239, 0.0121], ["N", 0.6626, 0.666, 0.0128], ["N", 0.8357, 0.9992, 0.0136], ["N", 0.6735, 0.1682, 0.0127], ["N", 0.8283, 0.4997, 0.0128], ["N", 0.999, 0.8295, 0.0124], ["N", 0.9999, 0.3334, 0.0145], ["Ga", 0.1703, 0.6688, 0.0556], ["Ga", 0.3326, 0.9996, 0.0541], ["Ga", 0.1651, 0.1665, 0.0535], ["Ga", 0.3356, 0.5006, 0.0542], ["Ga", 0.5007, 0.8344, 0.0546], ["Ga", 0.4993, 0.3321, 0.0533], ["Ga", 0.665, 0.6664, 0.0536], ["Ga", 0.8339, 0.9997, 0.054], ["Ga", 0.6681, 0.1672, 0.0537], ["Ga", 0.829, 0.5, 0.0549], ["Ga", 0.9996, 0.8332, 0.0536], ["Ga", 0.9998, 0.3303, 0.0555], ["N", 0.0, 0.5, 0.068], ["N", 0.1667, 0.8333, 0.068], ["N", 0.0, 0.0, 0.068], ["N", 0.1667, 0.3333, 0.068], ["N", 0.3333, 0.6667, 0.068], ["N", 0.3333, 0.1667, 0.068], ["N", 0.5, 0.5, 0.068], ["N", 0.6667, 0.8333, 0.068], ["N", 0.5, 0.0, 0.068], ["N", 0.6667, 0.3333, 0.068], ["N", 0.8333, 0.6667, 0.068], ["N", 0.8333, 0.1667, 0.068], ["Ga", 0.0, 0.5, 0.109], ["Ga", 0.1667, 0.8333, 0.109], ["Ga", 0.0, 0.0, 0.109], ["Ga", 0.1667, 0.3333, 0.109], ["Ga", 0.3333, 0.6667, 0.109], ["Ga", 0.3333, 0.1667, 0.109], ["Ga", 0.5, 0.5, 0.109], ["Ga", 0.6667, 0.8333, 0.109], ["Ga", 0.5, 0.0, 0.109], ["Ga", 0.6667, 0.3333, 0.109], ["Ga", 0.8333, 0.6667, 0.109], ["Ga", 0.8333, 0.1667, 0.109], ["N", 0.1667, 0.6667, 0.1225], ["N", 0.3333, 1.0, 0.1225], ["N", 0.1667, 0.1667, 0.1225], ["N", 0.3333, 0.5, 0.1225], ["N", 0.5, 0.8333, 0.1225], ["N", 0.5, 0.3333, 0.1225], ["N", 0.6667, 0.6667, 0.1225], ["N", 0.8333, 1.0, 0.1225], ["N", 0.6667, 0.1667, 0.1225], ["N", 0.8333, 0.5, 0.1225], ["N", 0.0, 0.8333, 0.1225], ["N", 1.0, 0.3333, 0.1225], ["Ga", 0.1667, 0.6667, 0.1636], ["Ga", 0.3333, 1.0, 0.1636], ["Ga", 0.1667, 0.1667, 0.1636], ["Ga", 0.3333, 0.5, 0.1636], ["Ga", 0.5, 0.8333, 0.1636], ["Ga", 0.5, 0.3333, 0.1636], ["Ga", 0.6667, 0.6667, 0.1636], ["Ga", 0.8333, 1.0, 0.1636], ["Ga", 0.6667, 0.1667, 0.1636], ["Ga", 0.8333, 0.5, 0.1636], ["Ga", 0.0, 0.8333, 0.1636], ["Ga", 1.0, 0.3333, 0.1636], ["N", 0.0, 0.5, 0.177], ["N", 0.1667, 0.8333, 0.177], ["N", 0.0, 0.0, 0.177], ["N", 0.1667, 0.3333, 0.177], ["N", 0.3333, 0.6667, 0.177], ["N", 0.3333, 0.1667, 0.177], ["N", 0.5, 0.5, 0.177], ["N", 0.6667, 0.8333, 0.177], ["N", 0.5, 0.0, 0.177], ["N", 0.6667, 0.3333, 0.177], ["N", 0.8333, 0.6667, 0.177], ["N", 0.8333, 0.1667, 0.177], ["Ga", 0.0, 0.5, 0.2181], ["Ga", 0.1667, 0.8333, 0.2181], ["Ga", 0.0, 0.0, 0.2181], ["Ga", 0.1667, 0.3333, 0.2181], ["Ga", 0.3333, 0.6667, 0.2181], ["Ga", 0.3333, 0.1667, 0.2181], ["Ga", 0.5, 0.5, 0.2181], ["Ga", 0.6667, 0.8333, 0.2181], ["Ga", 0.5, 0.0, 0.2181], ["Ga", 0.6667, 0.3333, 0.2181], ["Ga", 0.8333, 0.6667, 0.2181], ["Ga", 0.8333, 0.1667, 0.2181], ["N", 0.1667, 0.6667, 0.2315], ["N", 0.3333, 1.0, 0.2315], ["N", 0.1667, 0.1667, 0.2315], ["N", 0.3333, 0.5, 0.2315], ["N", 0.5, 0.8333, 0.2315], ["N", 0.5, 0.3333, 0.2315], ["N", 0.6667, 0.6667, 0.2315], ["N", 0.8333, 1.0, 0.2315], ["N", 0.6667, 0.1667, 0.2315], ["N", 0.8333, 0.5, 0.2315], ["N", 0.0, 0.8333, 0.2315], ["N", 1.0, 0.3333, 0.2315], ["H", 0.3333, 1.0, 0.2529], ["H", 0.1667, 0.1667, 0.2529], ["H", 0.3333, 0.5, 0.2529], ["H", 0.5, 0.8333, 0.2529], ["H", 0.6667, 0.6667, 0.2529], ["H", 0.6667, 0.1667, 0.2529], ["H", 0.8333, 0.5, 0.2529], ["H", 0.0, 0.8333, 0.2529], ["H", 1.0, 0.3333, 0.2529], ["O", 0.3021, 0.1703, 0.8603], ["O", 0.2059, 0.0311, 0.7903], ["O", 0.8454, 0.1815, 0.6295], ["Ho", 0.5025, 0.8691, 0.9357], ["Ho", 0.2218, 0.1051, 0.7122], ["O", 0.0314, 0.3725, 0.6739], ["O", 0.4966, 0.4628, 0.9592], ["Ho", 0.2151, 0.563, 0.6557], ["O", 0.2322, 0.7442, 0.6793], ["O", 0.9243, 0.4593, 0.9241], ["O", 0.3106, 0.8699, 0.8135], ["O", 0.7841, 0.6693, 0.6274], ["Ho", 0.9952, 0.8414, 0.7726], ["O", 0.8799, 0.4208, 0.805], ["O", 0.1349, 0.7523, 0.9632], ["O", 0.41, 0.1341, 0.6858], ["O", 0.6661, 0.324, 0.6281], ["O", 0.1316, 0.8364, 0.6272], ["O", 0.3291, 0.1442, 0.6298], ["Ho", 0.8612, 0.9422, 0.8297], ["O", 0.9846, 0.9732, 0.9582], ["Ho", 0.7656, 0.03, 0.7706], ["Ho", 0.1893, 0.2794, 0.8733], ["O", 0.3994, 0.4851, 0.8718], ["O", 0.8234, 0.3844, 0.7302], ["Ho", 0.975, 0.4669, 0.7622], ["Ho", 0.886, 0.9278, 0.7101], ["O", 0.2845, 0.2911, 0.9145], ["O", 0.6304, 0.4081, 0.6929], ["Ca", 0.144, 0.9052, 0.9337], ["Ho", 0.5601, 0.6527, 0.6514], ["O", 0.8135, 0.8511, 0.8705], ["Ho", 0.9048, 0.72, 0.8708], ["O", 0.586, 0.2774, 0.8995], ["Ho", 0.2465, 0.6631, 0.8688], ["O", 0.7532, 0.8467, 0.6697], ["Ho", 0.9595, 0.286, 0.8209], ["O", 0.4637, 0.8343, 0.8654], ["Ho", 0.3875, 0.5132, 0.9296], ["O", 0.0411, 0.1347, 0.6919], ["O", 0.3576, 0.6761, 0.9614], ["Ho", 0.8358, 0.2301, 0.9231], ["Ho", 0.3747, 0.9962, 0.7723], ["O", 0.7929, 0.6553, 0.9604], ["Ho", 0.5132, 0.3667, 0.864], ["O", 0.5475, 0.5886, 0.7484], ["Ho", 0.5827, 0.7045, 0.8706], ["O", 0.81, 0.8638, 0.7824], ["O", 0.2707, 0.9505, 0.7325], ["Ho", 0.1182, 0.7612, 0.7152], ["O", 0.6732, 0.3265, 0.9584], ["O", 0.6544, 0.0461, 0.9078], ["O", 0.1324, 0.4675, 0.733], ["Ca", 0.6735, 0.0094, 0.6574], ["O", 0.1906, 0.375, 0.6268], ["O", 0.2867, 0.2959, 0.7354], ["O", 0.0907, 0.9059, 0.6857], ["Ho", 0.1062, 0.1939, 0.9426], ["Ho", 0.7569, 0.5023, 0.9271], ["Ho", 0.0424, 0.2024, 0.649], ["O", 0.392, 0.5515, 0.6814], ["O", 0.7699, 0.0753, 0.8177], ["Ho", 0.4645, 0.1806, 0.9393], ["O", 0.5454, 0.2124, 0.7605], ["O", 0.7974, 0.0472, 0.7262], ["O", 0.1807, 0.3975, 0.9616], ["O", 0.9364, 0.7557, 0.9133], ["Ho", 0.6296, 0.6342, 0.7921], ["O", 0.0522, 0.1567, 0.8335], ["Ho", 0.7921, 0.8178, 0.9353], ["O", 0.0218, 0.5187, 0.6287], ["Ho", 0.3452, 0.5012, 0.7255], ["O", 0.2727, 0.1238, 0.9615], ["O", 0.0462, 0.0163, 0.7438], ["O", 0.6954, 0.5573, 0.8822], ["Ho", 0.5354, 0.9284, 0.822], ["Ca", 0.0794, 0.657, 0.816], ["Ho", 0.9506, 0.2659, 0.7132], ["O", 0.8978, 0.1885, 0.9616], ["O", 0.9896, 0.0145, 0.6256], ["Ho", 0.5151, 0.067, 0.8806], ["O", 0.2499, 0.6009, 0.91], ["Ho", 0.2123, 0.9803, 0.8341], ["O", 0.0794, 0.6948, 0.7649], ["Ho", 0.3052, 0.9497, 0.6554], ["O", 0.5724, 0.7182, 0.9157], ["O", 0.1275, 0.4906, 0.8394], ["Ho", 0.9536, 0.8364, 0.648], ["Ho", 0.5001, 0.3107, 0.6531], ["O", 0.8956, 0.7361, 0.7255], ["O", 0.4068, 0.6829, 0.6277], ["O", 0.6682, 0.8734, 0.9626], ["Ho", 0.6523, 0.3322, 0.7996], ["O", 0.4974, 0.4707, 0.6275], ["O", 0.5491, 0.1488, 0.8336], ["Ho", 0.1291, 0.5672, 0.9458], ["O", 0.7419, 0.1946, 0.6848], ["O", 0.5462, 0.9474, 0.7762], ["Ca", 0.155, 0.196, 0.7745], ["O", 0.4947, 0.0234, 0.9629], ["Ho", 0.7115, 0.542, 0.7321], ["Ho", 0.846, 0.361, 0.6524], ["O", 0.4911, 0.9842, 0.631], ["O", 0.1223, 0.7606, 0.8606], ["O", 0.982, 0.8254, 0.8223], ["O", 0.9692, 0.2526, 0.7752], ["O", 0.0076, 0.2144, 0.9042], ["O", 0.5716, 0.449, 0.8204], ["Ho", 0.6058, 0.2227, 0.7141], ["O", 0.7582, 0.5516, 0.7756], ["O", 0.6164, 0.7719, 0.8251], ["O", 0.3635, 0.9831, 0.9127]]}, "definitions": "The barrier for holes is the channel's valence edge less the insulator's, and that for electrons is the insulator's conduction edge less the channel's. By our own rule, the glass's valence edge passes over one filled level for every 20 anions, which in oxides usually puts it 0.2 to 0.7 eV under the highest, and with nitrogen can put it further. Its conduction edge passes over up to as many empty levels that are spread over fewer than ten atoms.", "run_times": ["r²SCAN and HSE06 on the channel's crystal in our DFT code (4 atoms): 11 s on 16 vCPUs (Intel Xeon).", "melt, quench and vibrations of the glass with PET-MAD, 6 runs (98 atoms): 780 to 1,859 s each on 4 vCPUs (AMD EPYC, Intel Xeon).", "r²SCAN relaxation of the glass in our DFT code, 6 runs (98 atoms): 123 to 684 s each on 16 vCPUs (AMD EPYC).", "levels of the glass in our DFT code, once with HSE06 and twice with dielectric-dependent PBE0, 6 runs (98 atoms): 219 to 588 s each on 16 vCPUs (AMD EPYC, Intel Xeon).", "melt and quench of the insulator on the channel with PET-MAD, 10 runs (280 atoms): 613 to 1,698 s each on 16 vCPUs (AMD EPYC, Intel Xeon).", "r²SCAN relaxation of the stack in our DFT code, 10 runs (370 atoms): 505 to 1,003 s each on 16 vCPUs (AMD EPYC, Intel Xeon)."]}